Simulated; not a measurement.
{"material": "amorphous SiO₂/largely crystalline HfO₂ with an oxide layer of 75% Te and 25% Dy", "family": "dipole layers between amorphous silica and largely crystalline hafnia", "design": {"dopant": "Te", "codopant": "Dy", "share": 25}, "added_cations_1e14_per_cm2": {"Dy": 1.81, "Te": 5.44}, "method": "Learned potentials made this structure. NEP89 quenched the two films, and PET-MAD relaxed them, and then, with every mass set to 25 u, melted the middle of the stack at 5000 K, held it at 3200 K for 4.5 ps, cooled it to 1400 K in 9 ps and then to 100 K, and relaxed it. r²SCAN in our DFT code at 500 eV (PAW, Γ point, dipole correction) then relaxed it for up to 12 steps, towards 0.12 eV/Å. Atoms tagged 0 stayed where the potentials put them, and those tagged 2 moved as one body. The undoped stacks' and crystalline oxides' values were calculated beforehand in our DFT code, with the same PAW files. A threshold shift is the vacuum step of a blank, which is the same stack with a layer of HfO₂, less this stack's. The learned potential is poor for open 4f shells, so it melted Y in place of Dy, and only the DFT relaxation tells the two apart. There Dy is trivalent, with its 4f electrons held in the core, so their levels are left out of the gap.", "check_against_measurements": "This method missed its check: for six elements, differences between mean shifts were 0.32 V off, where 0.25 was allowed and predicting no change gives 0.44. That supports a large change's direction, and not its size. The other quantities are unchecked. Measured with Dy alone, in other stacks: about −0.25 V from a 1 nm cap, of which an unknown share reached the interface (Van Elshocht et al., Journal of Vacuum Science and Technology B 27, 209, 2009). No measured shift was compared for Te.", "limits": "There is no silicon channel, gate metal or fixed charge, and the layer was put at the interface by hand. The potentials have no explicit long-range electrostatics. PET-MAD's energies favour large dipoles more than r²SCAN's do, so it probably exaggerates differences between layers. The slab's free faces can set its gap. The melt's height is fixed by an assumed volume for each oxide, which the added thickness mostly repeats.", "note": "This is one small glass. Its step scatters from glass to glass by 0.6 to 1.2 V, depending on the layer, so only the mean of many is a prediction. A state's shares are as our DFT code divides it among the atoms, and another division would give other shares.", "caution": "Some of these results are doubtful; see the notes after them.", "zero_of_the_shifts": "The blank only adds HfO₂ to HfO₂, which should shift nothing, yet its vacuum step lies 0.26 ± 0.05 V from that of the stack with no layer, for an unknown cause. So the zero of these shifts is unsure by about that much, and those from the blank were mostly more negative than the measured ones.", "threshold_shift_of_all_cells_V": {"mean": -0.775, "standard_error": 0.076, "cells": 127, "mean_from_the_stack_with_no_layer": -0.503}, "r2SCAN": {"vacuum_step_hafnia_less_silica_eV": -1.411, "slab_gap_eV": 3.591, "highest_filled_state_shares": {"Si": 0.0, "O": 0.94, "Hf": 0.04, "Te": 0.02, "Dy": 0.0}, "lowest_empty_state_shares": {"Si": 0.02, "O": 0.47, "Hf": 0.03, "Te": 0.47, "Dy": 0.0}, "threshold_shift_V": -0.43, "largest_force_left_eV_per_angstrom": 0.032, "dopants": {"Dy": {"effective_coordination_number": 5.3, "oxygen_bond_angstrom": 2.231, "share_of_its_oxygens_on_Si": 0.7, "share_of_its_oxygens_on_Hf": 0.3}, "Te": {"effective_coordination_number": 3.04, "oxygen_bond_angstrom": 1.897, "share_of_its_oxygens_on_Si": 0.26, "share_of_its_oxygens_on_Hf": 0.68}}, "Si_O_Si_bridges": 42, "oxygens_on_one_Si": 12, "O_O_bonds": 0}, "structure_from_the_learned_potentials": {"cell_angstrom": [10.5, 10.5, 30.0], "elements": "Si O O O O Si Si O O O Si O Si O O Si Si O Si Si O O O O O O O Si O O Si O O O O O O O Si O Si Si O O Si O Si O O O O Si O O O O Si O O O Si O O Si O O Si O O Si Si Si O O O O Hf O O Hf Hf O O O O O Hf O O O O O Hf O O O Hf O O O O O O Hf O O Hf Hf Hf O O O O O Hf O O Hf Hf Hf O O Hf O O Hf O O O O Hf Hf O O Hf O Hf O Hf Hf O Hf Hf O Te O O O O O O O O O O O O Te O Te Dy Te Te O O Dy Te", "tags": "11111010010010001101010101001101001111001001101010010010000111100101101111211121121112111212112221221111212212122111111222222121212211222212222211111111111111111111111", "positions_angstrom": [[9.366, 1.503, 12.638], [5.879, 9.868, 12.612], [4.78, 9.796, 14.94], [8.232, 9.421, 11.643], [10.064, 2.657, 13.592], [1.683, 9.349, 6.042], [9.392, 6.414, 9.748], [3.358, 4.165, 8.638], [4.925, 0.256, 5.799], [9.131, 7.276, 11.03], [9.61, 0.079, 6.226], [5.833, 0.377, 8.266], [3.29, 2.441, 11.653], [0.012, 7.313, 8.918], [5.95, 8.423, 5.47], [5.747, 9.278, 8.536], [7.881, 2.057, 10.127], [2.615, 3.935, 12.018], [7.364, 8.308, 6.314], [7.917, 4.651, 11.253], [2.105, 6.207, 7.885], [2.185, 1.348, 12.061], [8.967, 1.576, 6.048], [7.982, 1.205, 13.353], [4.511, 8.769, 7.591], [5.867, 9.025, 10.122], [7.072, 8.589, 7.897], [4.584, 9.181, 5.996], [6.922, 0.846, 10.562], [10.445, 0.298, 12.427], [1.116, 0.447, 8.347], [4.578, 2.356, 12.563], [8.209, 4.13, 6.738], [3.106, 8.949, 5.319], [10.428, 8.141, 13.019], [2.079, 6.602, 12.297], [7.108, 3.423, 10.577], [7.986, 7.559, 13.527], [8.014, 2.541, 6.97], [8.266, 6.064, 8.638], [8.923, 8.131, 12.377], [0.682, 6.831, 7.513], [0.907, 7.991, 6.435], [2.019, 9.234, 11.961], [5.568, 9.922, 16.406], [1.533, 2.036, 8.332], [6.721, 9.886, 11.257], [8.243, 2.182, 8.542], [1.428, 5.246, 10.232], [2.145, 10.183, 7.354], [6.48, 2.259, 6.562], [1.29, 0.115, 11.538], [10.131, 0.107, 7.784], [10.202, 5.732, 6.857], [8.226, 4.424, 12.836], [7.892, 6.78, 6.145], [8.597, 5.654, 7.089], [3.987, 2.076, 7.372], [8.492, 9.428, 5.906], [9.325, 4.916, 10.47], [1.528, 5.142, 11.871], [3.906, 6.304, 9.966], [9.205, 2.035, 11.075], [5.31, 1.259, 7.003], [0.48, 10.253, 5.348], [3.551, 2.152, 10.068], [3.064, 2.584, 8.57], [1.141, 0.042, 9.919], [6.621, 8.746, 16.374], [2.675, 5.5, 9.205], [1.53, 8.011, 12.896], [9.61, 4.213, 13.687], [10.179, 7.699, 19.968], [6.599, 0.767, 18.516], [1.963, 9.217, 22.868], [0.429, 2.516, 20.739], [4.417, 6.074, 16.976], [3.359, 2.135, 16.631], [8.962, 9.217, 22.866], [8.929, 9.345, 20.224], [1.768, 0.739, 20.421], [3.713, 8.89, 24.68], [6.725, 2.659, 20.744], [3.654, 0.263, 21.008], [1.872, 9.646, 19.129], [1.959, 1.244, 22.666], [0.465, 8.323, 18.089], [5.412, 9.244, 19.904], [4.426, 10.194, 17.555], [5.462, 3.965, 22.866], [0.06, 10.322, 21.064], [8.963, 3.969, 22.87], [5.595, 0.752, 20.394], [7.412, 2.884, 17.351], [3.712, 1.198, 24.62], [0.211, 6.45, 24.631], [3.714, 10.33, 23.15], [9.232, 9.39, 18.306], [7.213, 6.449, 24.626], [1.964, 3.968, 22.865], [2.114, 4.464, 19.33], [7.459, 0.1, 21.067], [3.923, 5.095, 21.007], [5.412, 4.103, 20.038], [0.215, 3.639, 24.679], [8.96, 4.054, 20.0], [5.462, 7.744, 24.256], [0.211, 10.332, 23.151], [5.615, 7.361, 20.68], [7.211, 3.639, 24.681], [0.274, 5.473, 21.075], [0.212, 8.892, 24.679], [8.96, 1.245, 22.669], [3.546, 7.735, 20.788], [3.638, 8.683, 18.893], [4.997, 6.906, 18.791], [5.228, 4.37, 18.027], [8.903, 6.059, 20.283], [8.712, 2.322, 20.819], [8.962, 7.745, 24.257], [8.964, 6.496, 22.672], [3.714, 6.448, 24.628], [5.462, 2.493, 24.256], [5.46, 1.244, 22.67], [0.212, 1.198, 24.622], [2.133, 6.169, 20.492], [7.21, 8.89, 24.68], [2.07, 7.121, 18.735], [5.46, 6.492, 22.672], [6.263, 0.904, 16.08], [8.962, 2.493, 24.255], [1.961, 7.746, 24.26], [7.638, 7.811, 20.56], [8.596, 5.93, 18.206], [0.213, 5.084, 23.157], [5.463, 9.215, 22.864], [3.713, 5.082, 23.155], [7.213, 1.197, 24.627], [5.33, 2.352, 17.386], [7.213, 5.08, 23.154], [1.961, 6.496, 22.675], [1.962, 2.493, 24.252], [7.214, 10.331, 23.153], [3.712, 3.639, 24.68], [0.682, 3.324, 18.979], [9.479, 4.739, 15.229], [3.376, 8.022, 16.754], [5.58, 6.28, 15.544], [6.816, 5.884, 11.097], [10.391, 7.001, 16.597], [2.999, 4.897, 16.117], [9.134, 1.379, 19.126], [4.843, 7.093, 12.552], [1.78, 1.798, 18.739], [0.947, 9.482, 16.518], [0.28, 4.976, 12.854], [4.662, 2.277, 19.365], [8.713, 6.254, 16.346], [5.203, 3.186, 15.249], [3.31, 3.302, 15.165], [5.923, 1.218, 13.81], [4.942, 5.631, 11.496], [2.614, 9.481, 15.65], [6.831, 5.426, 20.826], [2.241, 8.108, 14.356], [6.019, 7.984, 14.226], [8.162, 1.148, 17.462]]}, "structure_after_r2SCAN": {"cell_angstrom": [10.5, 10.5, 30.0], "elements": "Si O O O O Si Si O O O Si O Si O O Si Si O Si Si O O O O O O O Si O O Si O O O O O O O Si O Si Si O O Si O Si O O O O Si O O O O Si O O O Si O O Si O O Si O O Si Si Si O O O O Hf O O Hf Hf O O O O O Hf O O O O O Hf O O O Hf O O O O O O Hf O O Hf Hf Hf O O O O O Hf O O Hf Hf Hf O O Hf O O Hf O O O O Hf Hf O O Hf O Hf O Hf Hf O Hf Hf O Te O O O O O O O O O O O O Te O Te Dy Te Te O O Dy Te", "tags": "11111010010010001101010101001101001111001001101010010010000111100101101111211121121112111212112221221111212212122111111222222121212211222212222211111111111111111111111", "positions_angstrom": [[9.405, 1.448, 12.598], [5.961, 9.812, 12.589], [4.776, 9.819, 14.862], [8.276, 9.237, 11.567], [10.079, 2.612, 13.551], [1.683, 9.349, 6.042], [9.427, 6.341, 9.74], [3.358, 4.165, 8.638], [4.925, 0.256, 5.799], [9.272, 7.075, 11.124], [9.61, 0.079, 6.226], [5.833, 0.377, 8.266], [3.278, 2.378, 11.614], [0.012, 7.313, 8.918], [5.95, 8.423, 5.47], [5.747, 9.278, 8.536], [7.917, 1.998, 10.118], [2.578, 3.861, 11.929], [7.364, 8.308, 6.314], [7.905, 4.58, 11.197], [2.105, 6.207, 7.885], [2.217, 1.254, 12.054], [8.967, 1.576, 6.048], [8.017, 1.128, 13.289], [4.511, 8.769, 7.591], [5.864, 8.982, 10.112], [7.072, 8.589, 7.897], [4.584, 9.181, 5.996], [7.022, 0.739, 10.537], [10.465, 0.228, 12.402], [1.116, 0.447, 8.347], [4.569, 2.332, 12.518], [8.209, 4.13, 6.738], [3.106, 8.949, 5.319], [10.481, 8.086, 13.065], [2.12, 6.513, 12.324], [7.085, 3.318, 10.602], [8.026, 7.491, 13.55], [8.014, 2.541, 6.97], [8.266, 6.064, 8.638], [8.988, 8.018, 12.398], [0.682, 6.831, 7.513], [0.907, 7.991, 6.435], [2.018, 9.135, 11.872], [5.561, 9.972, 16.33], [1.533, 2.036, 8.332], [6.786, 9.786, 11.224], [8.243, 2.182, 8.542], [1.402, 5.26, 10.207], [2.145, 10.183, 7.354], [6.48, 2.259, 6.562], [1.306, 0.04, 11.51], [10.131, 0.107, 7.784], [10.202, 5.732, 6.857], [8.217, 4.377, 12.785], [7.892, 6.78, 6.145], [8.597, 5.654, 7.089], [3.987, 2.076, 7.372], [8.492, 9.428, 5.906], [9.297, 4.795, 10.374], [1.518, 5.092, 11.836], [3.914, 6.289, 9.968], [9.258, 1.994, 11.043], [5.31, 1.259, 7.003], [0.48, 10.253, 5.348], [3.561, 2.102, 10.04], [3.064, 2.584, 8.57], [1.142, 0.012, 9.901], [6.621, 8.805, 16.305], [2.675, 5.5, 9.205], [1.575, 7.947, 12.874], [9.601, 4.16, 13.628], [10.16, 7.705, 19.793], [6.621, 0.767, 18.358], [1.931, 9.203, 22.683], [0.412, 2.545, 20.567], [4.343, 6.105, 16.867], [3.346, 2.172, 16.456], [8.929, 9.203, 22.681], [8.898, 9.333, 20.046], [1.72, 0.758, 20.23], [3.681, 8.877, 24.495], [6.707, 2.653, 20.584], [3.614, 0.256, 20.789], [1.817, 9.663, 18.953], [1.926, 1.231, 22.481], [0.436, 8.33, 17.906], [5.41, 9.244, 19.752], [4.418, 10.291, 17.464], [5.43, 3.952, 22.681], [0.021, 10.338, 20.881], [8.931, 3.955, 22.684], [5.579, 0.75, 20.213], [7.38, 2.925, 17.232], [3.68, 1.184, 24.435], [0.179, 6.436, 24.446], [3.682, 10.316, 22.965], [9.217, 9.406, 18.134], [7.18, 6.435, 24.441], [1.931, 3.955, 22.68], [2.1, 4.47, 19.166], [7.44, 0.098, 20.889], [3.903, 5.105, 20.83], [5.393, 4.108, 19.878], [0.183, 3.625, 24.494], [8.917, 4.062, 19.847], [5.43, 7.731, 24.071], [0.179, 10.318, 22.966], [5.59, 7.364, 20.522], [7.179, 3.625, 24.496], [0.254, 5.471, 20.886], [0.179, 8.879, 24.494], [8.928, 1.231, 22.484], [3.514, 7.757, 20.646], [3.61, 8.743, 18.782], [4.939, 6.929, 18.658], [5.176, 4.4, 17.878], [8.878, 6.06, 20.115], [8.689, 2.33, 20.655], [8.929, 7.731, 24.072], [8.931, 6.482, 22.487], [3.681, 6.435, 24.443], [5.429, 2.48, 24.071], [5.428, 1.23, 22.485], [0.18, 1.185, 24.438], [2.109, 6.185, 20.311], [7.178, 8.876, 24.496], [2.054, 7.134, 18.557], [5.428, 6.478, 22.488], [6.251, 0.945, 15.95], [8.93, 2.48, 24.07], [1.929, 7.732, 24.075], [7.614, 7.8, 20.385], [8.606, 5.923, 18.046], [0.18, 5.07, 22.972], [5.431, 9.202, 22.679], [3.681, 5.069, 22.97], [7.181, 1.184, 24.442], [5.299, 2.388, 17.231], [7.18, 5.067, 22.969], [1.929, 6.482, 22.49], [1.93, 2.48, 24.067], [7.181, 10.318, 22.968], [3.68, 3.626, 24.495], [0.66, 3.354, 18.818], [9.468, 4.686, 15.169], [3.391, 8.125, 16.655], [5.529, 6.309, 15.463], [6.806, 5.814, 11.025], [10.354, 7.002, 16.424], [2.976, 4.907, 15.962], [9.133, 1.427, 18.941], [4.912, 7.121, 12.475], [1.734, 1.826, 18.553], [0.936, 9.476, 16.336], [0.259, 4.93, 12.796], [4.65, 2.292, 19.204], [8.696, 6.23, 16.198], [5.202, 3.231, 15.112], [3.321, 3.336, 14.999], [5.948, 1.193, 13.713], [4.951, 5.624, 11.488], [2.621, 9.537, 15.528], [6.803, 5.429, 20.655], [2.356, 8.108, 14.285], [6.04, 8.003, 14.188], [8.15, 1.204, 17.305]]}, "notes_on_the_results": {"known_limit": "Where our DFT code holds a lanthanide's 4f shell in the core, it uses pslibrary's PAW files with an added f projector. That projector was set by agreement with VASP, so a repeat in VASP isn't wholly independent. "}, "run_times": ["melt and quench of 2 cells with the learned potential PET-MAD, 64 runs (167 atoms): 2,079 to 9,464 s each on 4 vCPUs (AMD EPYC, Intel Xeon).", "r²SCAN relaxation in our DFT code, 127 runs (167 atoms): 166 to 764 s each on 16 vCPUs (AMD EPYC, Intel Xeon).", "HSE06 single point in our DFT code, 4 runs (167 atoms): 463 to 773 s each on 16 vCPUs (AMD EPYC)."]}